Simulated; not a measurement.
{"formula": "Te", "space_group": "P3_121", "property": "relaxed structure and ground state", "method": {"name": "r²SCAN+rVV10", "program": "dft", "spin_orbit_shift_from": {"band gap": "r²SCAN+rVV10+SOC"}, "in_general": "The crystal is relaxed with density functional theory in a plane-wave PAW code, using r²SCAN+rVV10, with spin. That is r²SCAN, a meta-GGA functional, with the nonlocal rVV10 term for dispersion forces. DFT starts from a learned potential's guess (PET-MAD or PET-OMat) where that lies near the starting structure, and from the starting structure too where the guess goes far. A few collinear magnetic orders are tried wherever a moment survives, and the relaxation keeps the starting symmetry unless such an order lowers it. All this is at 0 K, for perfectly ordered crystals, without zero-point energy, spin–orbit coupling or a Hubbard U."}, "values": {"volume_Å3_per_atom": 34.25, "density_g_per_cm3": 6.19, "formation_energy_eV_per_atom": -0.002, "cohesive_energy_eV_per_atom": 2.51, "band_gap_eV": 0.31, "least_direct_gap_eV": 0.33, "formation_energy_with_spin_orbit_eV_per_atom": -0.002, "band_gap_with_spin_orbit_eV": 0.13, "magnetic_order": "none"}, "structure": {"cell": {"a": 4.466, "c": 5.949}, "sites": [["Te", "3a", 0.2649, 0, "1/3"]], "relaxed_in": "r²SCAN+rVV10", "starting_structure": "a measured one from the Crystallography Open Database", "before_relaxation": {"space_group": "P3_121", "cell": {"a": 4.457, "c": 5.929}, "sites": [["Te", "3a", 0.2633, 0, "1/3"]]}}, "measured": ["Measured at an unlisted temperature: a = 4.457 Å and c = 5.929 Å (Cherin and Unger, Acta Crystallographica 23, 670, 1967; COD 2310839). The relaxed volume is 0.7% larger. In the measured cell, the relaxed fractional coordinates put every atom within 0.01 Å of its measured place."], "notes_on_the_results": {"notes": ["Relaxed Te: space group P3_121, 3 atoms in the primitive cell, 34.25 Å³ per atom, 6.19 g/cm³", "Neighbours: Te has 2 Te at 2.85 Å (103° apart).", "The strongest bonds, judged by their lengths, form chains, and the shortest contact between those is Te–Te at 3.50 Å.", "Formation energy: −0.002 eV per atom, from trigonal Te (space group P3_121).", "Magnetism: no moments survive from a start with parallel spins.", "Band gap (r²SCAN+rVV10): 0.31 eV, indirect, from a point near k = (0.33, 0.33, 0.47) to H. At their nearest, the two edges' k-points lie 0.03 Å⁻¹ apart. The least direct gap is 0.33 eV, at a point near k = (0.33, 0.33, 0.49). Here k is in the reciprocal axes of the conventional cell.", "Band gap in r²SCAN+rVV10, with spin–orbit coupling: 0.13 eV, against 0.31 eV without it. With it the gap is direct, or nearly so. The gaps alone don't show whether the coupling has inverted the bands.", "In r²SCAN+rVV10 the coupling hardly changes the formation energy."]}, "run_times": {"this_calculation": ["r²SCAN+rVV10 single point, 2 runs (3 atoms): 4 s (144 k-points) and 9 s (100 k-points, spin-polarised) on 4 vCPUs (Intel Xeon).", "r²SCAN+rVV10 relaxation, 2 runs (3 atoms): 12 s (240 k-points, 10 steps) and 14 s (525 k-points, 4 steps) on 4 vCPUs (Intel Xeon 6975P-C).", "r²SCAN+rVV10 single point with band energies, 4 runs (3 atoms, 288 k-points): from 5 s (bands at 3 k-points) to 11 s (bands at 132 k-points) on 4 vCPUs (Intel Xeon), summing to 30 s.", "r²SCAN+rVV10+SOC single point with band energies, 2 runs (3 atoms, 144 k-points): 9 s (bands at 10 k-points) and 14 s (with a search for the band edges over many further k-points) on 4 vCPUs (Intel Xeon).", "Together these used 6.1 vCPU-minutes."]}}